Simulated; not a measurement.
{"material": "amorphous SiO₂/largely crystalline HfO₂ with an oxide layer of 75% Ge and 25% Mg", "family": "dipole layers between amorphous silica and largely crystalline hafnia", "design": {"dopant": "Mg", "codopant": "Ge", "share": 75}, "added_cations_1e14_per_cm2": {"Ge": 5.44, "Mg": 1.81}, "method": "Learned potentials made this structure. NEP89 quenched the two films, and PET-MAD relaxed them, and then, with every mass set to 25 u, melted the middle of the stack at 5000 K, held it at 3200 K for 4.5 ps, cooled it to 1400 K in 9 ps and then to 100 K, and relaxed it. r²SCAN at 500 eV (PAW, Γ point, dipole correction) then relaxed it for up to 12 steps, towards 0.12 eV/Å. Atoms tagged 0 stayed where the potentials put them, and those tagged 2 moved as one body. The undoped stacks' and crystalline oxides' values were calculated beforehand in the DFT code, with the same PAW files. A threshold shift is the vacuum step of a blank, which is the same stack with a layer of HfO₂, less this stack's.", "check_against_measurements": "This method missed its check: for six elements, differences between mean shifts were 0.32 V off, where 0.25 was allowed and predicting no change gives 0.44. That supports a large change's direction, and not its size. The other quantities are unchecked. No measured shift was compared for Ge.", "limits": "There is no silicon channel, gate metal or fixed charge, and the layer was put at the interface by hand. The potentials have no explicit long-range electrostatics. PET-MAD's energies favour large dipoles more than r²SCAN's do, so it probably exaggerates differences between layers. The slab's free faces can set its gap. The melt's height is fixed by an assumed volume for each oxide, which the added thickness mostly repeats.", "note": "This is one small glass. Its step scatters from glass to glass by 0.6 to 1.2 V, depending on the layer, so only the mean of many is a prediction. A state's shares are as the DFT code divides it among the atoms, and another division would give other shares.", "zero_of_the_shifts": "The blank only adds HfO₂ to HfO₂, which should shift nothing, yet its vacuum step lies 0.26 ± 0.05 V from that of the stack with no layer, for an unknown cause. So the zero of these shifts is unsure by about that much, and those from the blank were mostly more negative than the measured ones. This layer's mean shift is negative from the blank and positive from the stack with no layer, so the calculation doesn't show which way it moves a threshold.", "threshold_shift_of_all_cells_V": {"mean": -0.193, "standard_error": 0.07, "cells": 127, "mean_from_the_stack_with_no_layer": 0.063}, "r2SCAN": {"vacuum_step_hafnia_less_silica_eV": -1.359, "slab_gap_eV": 3.595, "highest_filled_state_shares": {"O": 0.95, "Si": 0.04, "Hf": 0.01, "Ge": 0.0, "Mg": 0.0}, "lowest_empty_state_shares": {"O": 0.59, "Si": 0.02, "Hf": 0.11, "Ge": 0.26, "Mg": 0.02}, "threshold_shift_V": 0.409, "largest_force_left_eV_per_angstrom": 0.06, "dopants": {"Ge": {"effective_coordination_number": 4.04, "oxygen_bond_angstrom": 1.772, "share_of_its_oxygens_on_Si": 0.33, "share_of_its_oxygens_on_Hf": 0.52}, "Mg": {"effective_coordination_number": 4.1, "oxygen_bond_angstrom": 2.029, "share_of_its_oxygens_on_Si": 0.0, "share_of_its_oxygens_on_Hf": 0.88}}, "Si_O_Si_bridges": 42, "oxygens_on_one_Si": 12, "O_O_bonds": 0}, "structure_from_the_learned_potentials": {"cell_angstrom": [10.5, 10.5, 29.0], "elements": "O O O O Si O O Si O O O Si O O Si O O Si O O O O O O O O O O Si O Si O Si O O Si O Si O O O O Si O Si O O Si O O Si Si Si O O Si O O O O O Si Si O Si Si O Si Si Si O O O O O O O O O O Hf Hf Hf Hf Hf O Hf O O Hf Hf O O O O O O O O Hf O O O Hf Hf O Hf O O Hf Hf O Hf O O Hf O O O O O O Hf O O Hf Hf Hf O O Hf Hf Hf O Hf O O O O O O O O O Ge O O O Ge O Mg O Ge Ge O O O O O Mg O O Ge Ge O O", "tags": "0100001010110000100011001011011001110111011010101010100011111110001101102121212122212111221212222211221212211112222121111221121121112222111112211111111111111111111111", "positions_angstrom": [[1.927, 1.31, 7.733], [6.944, 1.095, 17.728], [3.949, 4.829, 5.961], [0.362, 1.265, 5.612], [1.901, 1.433, 6.1], [4.692, 8.739, 5.477], [5.164, 6.419, 14.145], [2.369, 4.428, 6.091], [6.074, 2.971, 19.188], [0.579, 6.617, 7.535], [0.145, 5.795, 12.209], [4.231, 5.686, 13.002], [9.398, 4.539, 7.312], [5.057, 4.369, 8.162], [8.849, 8.543, 6.157], [2.846, 0.21, 5.585], [0.812, 2.227, 12.495], [0.757, 1.27, 8.849], [10.086, 7.746, 5.436], [2.122, 8.178, 5.956], [8.573, 3.588, 14.592], [0.391, 5.803, 15.025], [7.41, 8.107, 5.524], [7.438, 3.297, 8.538], [5.416, 2.909, 10.279], [5.612, 6.641, 6.771], [4.355, 7.893, 9.502], [2.059, 6.503, 10.177], [5.364, 5.053, 6.731], [2.044, 4.284, 11.325], [4.888, 2.788, 11.792], [6.166, 9.104, 7.595], [8.04, 3.655, 7.06], [3.379, 2.147, 11.655], [0.078, 5.014, 9.636], [9.022, 8.169, 9.35], [9.86, 1.13, 8.044], [0.14, 1.27, 16.309], [3.05, 7.245, 15.779], [1.08, 2.429, 9.919], [2.357, 2.89, 5.538], [8.139, 9.392, 9.986], [7.381, 6.316, 10.946], [6.804, 4.389, 6.25], [1.858, 2.702, 11.332], [1.598, 4.3, 7.547], [2.406, 8.787, 11.178], [5.981, 8.136, 6.288], [6.888, 10.033, 12.297], [1.528, 5.65, 5.337], [6.784, 9.281, 10.871], [9.491, 1.085, 6.457], [6.137, 3.958, 9.3], [8.904, 10.156, 6.005], [3.611, 9.394, 7.783], [0.962, 7.053, 6.018], [4.856, 4.202, 12.666], [10.452, 8.267, 10.115], [6.423, 5.262, 10.187], [1.032, 10.476, 9.745], [7.961, 5.641, 12.261], [7.109, 0.874, 13.147], [3.248, 7.493, 10.613], [8.875, 8.168, 7.731], [4.966, 9.235, 8.674], [0.256, 5.11, 8.05], [4.03, 6.724, 11.818], [1.006, 5.476, 10.903], [3.306, 9.262, 6.184], [0.913, 9.343, 10.858], [5.615, 10.014, 9.953], [8.444, 2.309, 6.237], [2.611, 6.617, 23.601], [2.35, 0.231, 19.875], [2.607, 1.368, 23.604], [8.712, 1.176, 13.22], [6.109, 9.057, 23.66], [8.125, 3.629, 17.666], [4.356, 1.407, 21.65], [2.594, 8.019, 19.801], [9.61, 5.246, 22.13], [4.36, 2.661, 23.234], [0.86, 7.909, 23.232], [10.004, 4.151, 18.346], [7.858, 7.91, 23.232], [9.483, 2.72, 19.709], [0.876, 6.883, 19.501], [9.689, 8.021, 19.578], [7.858, 1.41, 21.649], [0.86, 2.659, 23.233], [0.716, 1.461, 19.603], [2.61, 9.058, 23.663], [9.563, 0.232, 19.693], [0.861, 4.131, 21.844], [0.855, 1.409, 21.648], [2.61, 3.809, 23.662], [9.608, 6.614, 23.602], [7.857, 6.66, 21.647], [6.026, 8.145, 19.835], [7.985, 2.465, 16.058], [6.108, 6.616, 23.602], [9.61, 3.805, 23.655], [3.683, 2.599, 18.053], [2.612, 10.496, 22.135], [9.698, 9.393, 17.932], [6.109, 1.368, 23.604], [6.109, 5.246, 22.131], [6.162, 8.009, 16.276], [4.455, 9.323, 14.63], [7.802, 7.156, 19.626], [2.566, 9.452, 18.379], [7.859, 9.383, 21.844], [6.109, 10.496, 22.134], [9.61, 9.054, 23.655], [6.11, 3.808, 23.659], [7.662, 1.805, 19.587], [4.357, 6.658, 21.645], [2.875, 5.24, 13.76], [4.297, 8.543, 18.081], [2.672, 5.49, 19.982], [6.259, 5.658, 20.015], [4.359, 4.131, 21.844], [4.359, 7.908, 23.232], [1.276, 3.205, 18.911], [0.267, 9.929, 12.254], [7.86, 2.661, 23.232], [6.012, 9.648, 18.376], [2.822, 4.395, 18.197], [4.359, 9.381, 21.845], [10.37, 2.828, 16.611], [9.286, 5.319, 13.742], [4.42, 6.89, 19.564], [9.611, 10.496, 22.132], [0.863, 9.382, 21.845], [2.61, 5.246, 22.132], [7.859, 4.132, 21.843], [6.255, 0.274, 19.995], [7.707, 6.273, 17.76], [6.569, 7.72, 11.243], [9.633, 5.481, 19.898], [3.904, 1.681, 14.61], [9.61, 1.364, 23.605], [0.858, 6.657, 21.647], [4.714, 0.398, 17.026], [10.462, 0.878, 13.174], [9.136, 0.669, 16.565], [7.788, 8.899, 18.316], [8.044, 6.348, 14.861], [4.708, 7.699, 15.269], [6.066, 1.956, 12.549], [6.418, 4.739, 18.243], [0.612, 0.831, 14.82], [5.32, 2.124, 17.747], [7.842, 7.266, 16.273], [2.763, 4.446, 16.16], [8.442, 6.741, 9.796], [4.528, 5.532, 18.073], [6.647, 0.764, 14.756], [9.204, 8.328, 16.325], [4.171, 3.489, 15.121], [5.869, 3.098, 16.317], [0.988, 8.388, 17.909], [4.87, 0.428, 15.188], [2.079, 5.806, 15.24], [0.967, 0.504, 17.558], [0.981, 5.568, 17.949]]}, "structure_after_r2SCAN": {"cell_angstrom": [10.5, 10.5, 29.0], "elements": "O O O O Si O O Si O O O Si O O Si O O Si O O O O O O O O O O Si O Si O Si O O Si O Si O O O O Si O Si O O Si O O Si Si Si O O Si O O O O O Si Si O Si Si O Si Si Si O O O O O O O O O O Hf Hf Hf Hf Hf O Hf O O Hf Hf O O O O O O O O Hf O O O Hf Hf O Hf O O Hf Hf O Hf O O Hf O O O O O O Hf O O Hf Hf Hf O O Hf Hf Hf O Hf O O O O O O O O O Ge O O O Ge O Mg O Ge Ge O O O O O Mg O O Ge Ge O O", "tags": "0100001010110000100011001011011001110111011010101010100011111110001101102121212122212111221212222211221212211112222121111221121121112222111112211111111111111111111111", "positions_angstrom": [[1.927, 1.31, 7.733], [6.892, 1.185, 17.53], [3.949, 4.829, 5.961], [0.362, 1.265, 5.612], [1.901, 1.433, 6.1], [4.692, 8.739, 5.477], [5.142, 6.431, 14.063], [2.369, 4.428, 6.091], [6.031, 3.078, 18.993], [0.579, 6.617, 7.535], [0.16, 5.874, 12.146], [4.233, 5.675, 12.92], [9.398, 4.539, 7.312], [5.057, 4.369, 8.162], [8.849, 8.543, 6.157], [2.846, 0.21, 5.585], [0.784, 2.22, 12.43], [0.757, 1.27, 8.849], [10.086, 7.746, 5.436], [2.122, 8.178, 5.956], [8.552, 3.623, 14.443], [0.35, 5.854, 14.915], [7.41, 8.107, 5.524], [7.438, 3.297, 8.538], [5.407, 2.88, 10.237], [5.612, 6.641, 6.771], [4.374, 7.873, 9.462], [2.073, 6.472, 10.089], [5.364, 5.053, 6.731], [2.027, 4.287, 11.313], [4.873, 2.761, 11.745], [6.166, 9.104, 7.595], [8.04, 3.655, 7.06], [3.362, 2.136, 11.593], [0.06, 5.0, 9.628], [9.014, 8.159, 9.34], [9.86, 1.13, 8.044], [0.115, 1.37, 16.168], [2.993, 7.31, 15.606], [1.071, 2.45, 9.885], [2.357, 2.89, 5.538], [8.138, 9.379, 9.988], [7.355, 6.304, 10.883], [6.804, 4.389, 6.25], [1.848, 2.707, 11.294], [1.598, 4.3, 7.547], [2.403, 8.753, 11.124], [5.981, 8.136, 6.288], [6.882, 9.99, 12.292], [1.528, 5.65, 5.337], [6.776, 9.261, 10.858], [9.491, 1.085, 6.457], [6.13, 3.944, 9.286], [8.904, 10.156, 6.005], [3.611, 9.394, 7.783], [0.962, 7.053, 6.018], [4.852, 4.178, 12.617], [10.453, 8.245, 10.082], [6.37, 5.263, 10.155], [1.022, 10.481, 9.751], [7.958, 5.585, 12.156], [7.103, 0.859, 13.086], [3.247, 7.469, 10.545], [8.875, 8.168, 7.731], [4.966, 9.235, 8.674], [0.256, 5.11, 8.05], [4.036, 6.702, 11.735], [1.013, 5.485, 10.86], [3.306, 9.262, 6.184], [0.909, 9.318, 10.829], [5.601, 10.007, 9.96], [8.444, 2.309, 6.237], [2.559, 6.759, 23.39], [2.303, 0.35, 19.69], [2.554, 1.51, 23.393], [8.7, 1.167, 13.149], [6.056, 9.199, 23.449], [8.085, 3.701, 17.494], [4.304, 1.549, 21.439], [2.546, 8.144, 19.615], [9.557, 5.388, 21.919], [4.307, 2.802, 23.023], [0.808, 8.051, 23.02], [9.958, 4.262, 18.164], [7.805, 8.052, 23.02], [9.444, 2.845, 19.537], [0.832, 7.007, 19.29], [9.643, 8.14, 19.368], [7.806, 1.552, 21.438], [0.807, 2.801, 23.021], [0.663, 1.569, 19.402], [2.557, 9.2, 23.452], [9.486, 0.362, 19.472], [0.808, 4.273, 21.632], [0.803, 1.55, 21.437], [2.557, 3.951, 23.45], [9.555, 6.756, 23.391], [7.804, 6.801, 21.436], [5.975, 8.257, 19.634], [7.916, 2.522, 15.9], [6.055, 6.758, 23.39], [9.557, 3.947, 23.444], [3.635, 2.686, 17.874], [2.559, 10.638, 21.924], [9.655, 9.49, 17.723], [6.056, 1.509, 23.393], [6.056, 5.388, 21.92], [6.122, 8.114, 16.088], [4.389, 9.377, 14.456], [7.756, 7.268, 19.417], [2.528, 9.564, 18.199], [7.806, 9.525, 21.633], [6.057, 10.638, 21.923], [9.557, 9.196, 23.444], [6.057, 3.95, 23.447], [7.634, 1.918, 19.38], [4.304, 6.799, 21.434], [2.867, 5.24, 13.662], [4.246, 8.63, 17.877], [2.625, 5.619, 19.782], [6.208, 5.776, 19.797], [4.306, 4.272, 21.633], [4.306, 8.05, 23.021], [1.227, 3.324, 18.759], [0.261, 9.884, 12.23], [7.807, 2.802, 23.021], [5.971, 9.745, 18.19], [2.778, 4.481, 18.038], [4.307, 9.523, 21.634], [10.364, 2.926, 16.451], [9.27, 5.352, 13.638], [4.371, 7.005, 19.351], [9.558, 10.638, 21.921], [0.81, 9.524, 21.634], [2.557, 5.387, 21.92], [7.806, 4.274, 21.632], [6.212, 0.393, 19.795], [7.674, 6.363, 17.552], [6.562, 7.702, 11.22], [9.576, 5.612, 19.695], [3.869, 1.737, 14.442], [9.557, 1.506, 23.393], [0.806, 6.799, 21.436], [4.641, 0.478, 16.856], [10.445, 0.861, 13.092], [9.107, 0.77, 16.409], [7.742, 8.993, 18.111], [8.004, 6.417, 14.688], [4.653, 7.76, 15.119], [6.066, 1.928, 12.47], [6.364, 4.835, 18.031], [0.607, 0.842, 14.721], [5.272, 2.216, 17.569], [7.793, 7.37, 16.074], [2.693, 4.495, 16.022], [8.419, 6.727, 9.743], [4.473, 5.635, 17.868], [6.614, 0.777, 14.68], [9.143, 8.447, 16.114], [4.093, 3.548, 14.967], [5.814, 3.189, 16.134], [0.954, 8.498, 17.706], [4.812, 0.475, 15.033], [2.037, 5.861, 15.103], [0.94, 0.605, 17.401], [0.941, 5.673, 17.762]]}, "run_times": ["melt and quench of 2 cells with the learned potential PET-MAD, 64 runs (166 atoms): 1,960 to 6,501 s each on 4 vCPUs (AMD EPYC, Intel Xeon).", "r²SCAN relaxation, 128 runs (166 atoms): 92 to 930 s each on 16 vCPUs (AMD EPYC, Intel Xeon).", "HSE06 single point, 4 runs (166 atoms): 463 to 975 s each on 16 vCPUs (AMD EPYC, Intel Xeon)."]}